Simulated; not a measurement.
{"formula": "Ba2MoF8", "space_group": "C2/m", "property": "dielectric response", "method": {"name": "r²SCAN+U (U = 2.7 eV on Mo) finite displacements for the vibrations and the Born charges, by forces and Berry phases, and HSE06 perturbation theory for the electronic permittivity, at 0 K, in its magnetic order", "program": "dft", "known_error": "In our tests of this method on magnetic insulators in which HSE06 gave a value, most of them with a U, the electronic permittivity was typically 5% from the measured one (12 crystals, whose mean errors reached 10%), and the static one typically 7% (15, many measured at room temperature, whose mean errors reached 21%), but no tested crystal had a moment on a 4d or 5d metal."}, "notes": ["Perturbation theory here doesn't take r²SCAN with spin, so the electronic permittivity is HSE06's, on the same structure.", "The indices and the reflectance, at normal incidence, hold well below the gap and above the vibrations, and the polarisability is by Clausius and Mossotti's relation. A single permittivity is a mean over directions, and the single index and the reflectance follow from the mean electronic permittivity. The principal indices are listed lowest first, and the birefringence is their spread.", "Tensors have x along a and y in the plane of a and b, and a Born tensor is that of the atom at its site's listed position, with a row for each direction of the field. An element's sites are numbered in the structure's order.", "The listed frequencies are harmonic, at Γ and transverse, with each degenerate set given once, and a negative one is imaginary. Stability away from Γ wasn't calculated.", "The remaining notes are on the crystal's structure and ground state.", "The gap in r²SCAN+U may be too narrow, but a U on Mo or W can also open a gap in a crystal that is really a metal.", "r²SCAN+U can choose the wrong magnetic order, or give one to a crystal that really has none."], "caution": "Some of these results are doubtful; see the notes after them.", "structure": {"cell": {"a": 10.755, "b": 7.99, "c": 4.962, "beta": 109.28}, "sites": [["Ba", "4i", 0.3367, 0, 0.6404], ["Mo", "2a", 0, 0, 0], ["F", "4i", 0.1107, 0, 0.7652], ["F", "4i", 0.4107, 0, 0.1924], ["F", "8j", 0.1224, 0.168, 0.2492]], "relaxed_in": "r²SCAN+U (U = 2.7 eV on Mo)", "starting_structure": "a calculated one from the Alexandria database"}, "values": {"static_permittivity": null, "electronic_permittivity": 2.21, "ionic_permittivity": null, "refractive_index": 1.49, "principal_refractive_indices": [1.452, 1.496, 1.507], "birefringence": 0.055, "reflectance_below_the_gap": 0.038, "electronic_polarisability_Å3_per_formula_unit": 13.8, "static_permittivity_tensor": null, "electronic_permittivity_tensor": [[2.27, 0, 0.01], [0, 2.11, 0], [0.01, 0, 2.24]], "born_charges_e": [{"site": "Ba", "mean": 2.68, "tensor": [[2.88, 0, 0.08], [0, 2.37, 0], [0, 0, 2.81]]}, {"site": "Mo", "mean": 4.27, "tensor": [[4.6, 0, -0.12], [0, 3.72, 0], [0.08, 0, 4.49]]}, {"site": "F1", "mean": -1.16, "tensor": [[-1.9, 0, 0.71], [0, -0.45, 0], [0.74, 0, -1.11]]}, {"site": "F2", "mean": -1.28, "tensor": [[-1.44, 0, 0.12], [0, -0.74, 0], [0.17, 0, -1.66]]}, {"site": "F3", "mean": -1.19, "tensor": [[-0.92, -0.36, -0.43], [-0.38, -1.52, -0.51], [-0.47, -0.49, -1.14]]}], "infrared_active_frequencies_cm-1": [68, 99, 123, 125, 146, 173, 214, 231, 236, 246, 248, 306, 473, 483, 577], "permittivity_that_each_adds": null, "other_optical_frequencies_cm-1": [-1326, 72, 80, 81, 100, 124, 138, 162, 210, 226, 236, 250, 271, 499, 612], "highest_polar_longitudinal_frequency_cm-1": 654}, "ground_state": {"method": "r²SCAN+U", "program": "dft", "energy_above_hull_meV_per_atom": 34, "magnetic_order": "ferromagnetic", "kind_of_order_is_decided_in_this_method": false}, "notes_on_the_results": {"notes": ["The static permittivity is too unsure to count as a result. A vibration at Γ is imaginary, at 1326i cm⁻¹, so in r²SCAN+U the crystal would distort, unless zero-point motion or heat holds it. The ions' response holds only at a minimum. Moving the atoms along the vibration at 1326i cm⁻¹ would lower the space group to P-1. As calculated, the static permittivity would be 6.12 along b, and from 6.26 to 8.27 in the plane of a and c, with a mean of 6.88.", "The lowest optical vibration's kinetic energy is 99% F, and the highest one's 100% F.", "By site, the lowest vibration's kinetic energy is 99% F3.", "The structure's symmetry forbids piezoelectricity.", "For comparison, the crystal was relaxed again and calculated wholly in PBEsol, with a U of 4.38 eV on Mo. Its volume there is 1.7% smaller. Its gap on the k-mesh is then 2.00 eV. That gives a mean electronic permittivity of 2.39 and no firm static one, with the lowest vibration at 233i cm⁻¹. That relaxation, and any run in PBEsol with phonons or Berry phases, count in this record's times, but not in its values.", "The remaining notes are on the crystal's structure and ground state.", "The magnetic order is undecided, since the lowest states are too close to rank with confidence.", "The gap depends on the order: in r²SCAN+U and on the same k-points, another state, with opposed spins and no net moment, has a gap that is 0.09 eV wider."]}, "run_times": {"this_property": ["r²SCAN+U finite-difference Γ-point phonons with their ground state (11 atoms, 80 k-points, spin-polarised): 14 min on 16 vCPUs (Intel Xeon).", "r²SCAN+U single point with Berry-phase polarisation, 21 runs (11 atoms, 150 k-points, spin-polarised): 11 to 66 s each on 16 vCPUs, summing to 8.6 min.", "HSE06 single point (11 atoms, 30 k-points, spin-polarised): 84 s on 16 vCPUs (AMD EPYC).", "HSE06 DFPT permittivity and Born charges with their ground state (11 atoms, 30 k-points, further k-points of its own for the field's response, spin-polarised): 2.5 min on 32 vCPUs (AMD EPYC).", "PBEsol+U single point, 5 runs (11 atoms, spin-polarised): from 7 s (30 k-points, light settings) to 29 s (224 k-points) on 4 vCPUs (AMD EPYC), summing to 70 s.", "PBEsol+U search for the lowest filling of the orbitals, 2 runs (11 atoms, 12 k-points, spin-polarised, light settings): 7 to 36 s each on 4 vCPUs (AMD EPYC).", "PBEsol+U relaxation (11 atoms, 60 k-points, spin-polarised, 6 steps): 11 s on 16 vCPUs (AMD EPYC).", "PBEsol+U single point with band energies, 2 runs (11 atoms, 224 k-points, spin-polarised): 10 s (bands at 20 k-points) and 12 s (bands at 90 k-points) on 16 vCPUs (AMD EPYC).", "PBEsol+U DFPT Γ-point phonons, permittivity and Born charges with their ground state (11 atoms, 80 k-points, spin-polarised): 2.0 min on 16 vCPUs (AMD EPYC).", "Together these used 8.7 vCPU-hours."]}}